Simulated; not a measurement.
{"formula": "KGeNbO5", "space_group": "C2/c", "property": "electric field gradients and quadrupole couplings", "method": {"name": "r²SCAN", "program": "dft", "known_error": "In our tests on 74 crystals, 83 quadrupole couplings of various elements lay typically 10% from the measured ones, and within 25% four times in five, though small ones can be far off."}, "notes": ["The gradients are for atoms at rest. Vzz is the tensor's principal value of largest size. A coupling is the size of eQVzz/h, for the isotope's tabulated quadrupole moment Q (Stone, IAEA, INDC(NDS)-0833, 2021). A site's number counts its element's sites in the structure's order.", "The remaining notes are on the crystal's structure and ground state.", "In a wide-gap oxide of Ti, V, Nb, Ta, Mo or W, the gap in r²SCAN is typically 0 to 15% below the measured edge of absorption, by our tests."], "caution": "Some of these results are doubtful; see the notes after them.", "structure": {"cell": {"a": 7.046, "b": 9.225, "c": 7.499, "beta": 115.39}, "sites": [["K", "4e", 0, 0.3294, 0.25], ["Ge", "4e", 0, 0.688, 0.25], ["Nb", "4a", 0, 0, 0], ["O", "4e", 0, 0.0542, 0.25], ["O", "8f", 0.0866, 0.2018, 0.608], ["O", "8f", 0.2035, 0.4282, 0.9019]], "relaxed_in": "r²SCAN", "starting_structure": "a calculated one from the Alexandria database"}, "values": {"sites": {"K": {"Vzz_1e21_V_per_m2": 3.13, "asymmetry": 0.34, "isotope": "39K", "quadrupole_coupling_size_MHz": 4.56, "highest_NQR_line_MHz": 2.32}, "Ge": {"Vzz_1e21_V_per_m2": -1.8, "asymmetry": 0.76, "isotope": "73Ge", "quadrupole_coupling_size_MHz": 8.55, "highest_NQR_line_MHz": 1.35}, "Nb": {"Vzz_1e21_V_per_m2": -10.9, "asymmetry": 0.96, "Vzz_axis": "towards a neighbouring O", "isotope": "93Nb", "quadrupole_coupling_size_MHz": 84.2, "highest_NQR_line_MHz": 12.9}, "O1": {"Vzz_1e21_V_per_m2": 0.42, "asymmetry": 0.46, "isotope": "17O", "quadrupole_coupling_size_MHz": 0.262, "highest_NQR_line_MHz": 0.076}, "O2": {"Vzz_1e21_V_per_m2": 9.73, "asymmetry": 0.1, "isotope": "17O", "quadrupole_coupling_size_MHz": 6.02, "highest_NQR_line_MHz": 1.8}, "O3": {"Vzz_1e21_V_per_m2": 9.82, "asymmetry": 0.03, "isotope": "17O", "quadrupole_coupling_size_MHz": 6.08, "highest_NQR_line_MHz": 1.82}}}, "ground_state": {"method": "r²SCAN", "program": "dft", "energy_above_hull_meV_per_atom": 20, "magnetic_order": "none"}, "notes_on_the_results": {"notes": ["By Löwdin's projections, Nb's d orbitals hold 2.97 electrons, and dxy + dx²−y² − (dxz + dyz)/2 − dz² is −0.08, with z along the axis of Vzz. These counts move charge from anions to cations, so they compare only between sites with like neighbours, and to about 0.03 electron. A positive imbalance makes Vzz more positive, but uneven p orbitals, which aren't counted, often outweigh it.", "Where the asymmetry is near 1, Vzz's sign and axis say little."]}, "run_times": {"this_property": ["r²SCAN single point with electric field gradients (16 atoms, 175 k-points): 8 s on 16 vCPUs (Intel Xeon).", "r²SCAN single point (16 atoms, 175 k-points): 13 s on 16 vCPUs (Intel Xeon).", "Together these used 5.6 vCPU-minutes."]}}